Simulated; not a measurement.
{"formula": "Sr2AlRuO6", "space_group": "Fm-3m", "property": "magnetic ordering temperature, exchange couplings and magnons", "method": {"name": "r²SCAN linear response, with a classical Monte Carlo", "program": "The DFT code and UppASD 6.0.2", "known_error": "On insulators it came within a fifth of the measured ordering temperature for 10 of 16 in our first test, but within a quarter for only 3 of 11 in a second, where it gave 0.5 to 5 times the measured one."}, "notes": ["These values belong to the calculated collinear order, which may well not be the real one, and another order would have others.", "The spins are turned slightly, with all the electrons free to relax, and the energy is mapped on E = −Σ J e·e over pairs of unit vectors, so a positive J favours parallel spins.", "The response is on a k-mesh of 108 points, with 212 empty bands and a smearing of 0.05 eV.", "The model leaves out anisotropy, which can hold a collinear order against a small gain.", "The Curie–Weiss temperature is much rougher than an ordering temperature, and can have the wrong sign where couplings compete.", "A coupling's neighbours are the number of such pairs that an atom of its first site has, on average.", "With the same couplings, quantum spins S would have mean-field and Curie–Weiss temperatures (S + 1)/S times as large as these classical ones.", "The remaining notes are on the crystal's structure and ground state.", "r²SCAN can choose the wrong magnetic order, or give one to a crystal that really has none."], "caution": "Some of these results are doubtful; see the notes after them.", "values": {"neel_temperature_K": null, "mean_field_temperature_K": null, "curie_weiss_temperature_K": -444, "model_keeps_the_order": false, "magnon_bandwidth_meV": null, "mean_spins_with_what_they_induce_μB": {"Ru": 2.83}, "chief_couplings": [{"pair": "Ru–Ru", "distance_Å": 5.44, "neighbours": 4, "spins": "parallel", "J_meV": -16.3}, {"pair": "Ru–Ru", "distance_Å": 5.44, "neighbours": 8, "spins": "opposed", "J_meV": -7.7}, {"pair": "Ru–Ru", "distance_Å": 7.7, "neighbours": 4, "spins": "parallel", "J_meV": 2.6}, {"pair": "Ru–Ru", "distance_Å": 7.7, "neighbours": 2, "spins": "parallel", "J_meV": 1.3}, {"pair": "Ru–Ru", "distance_Å": 9.42, "neighbours": 16, "spins": "opposed", "J_meV": -0.12}, {"pair": "Ru–Ru", "distance_Å": 9.42, "neighbours": 8, "spins": "parallel", "J_meV": -0.03}]}, "structure": {"cell": {"a": 7.695}, "sites": [["Sr", "8c", 0.25, 0.25, 0.25], ["Al", "4a", 0, 0, 0], ["Ru", "4b", 0.5, 0.5, 0.5], ["O", "24e", 0.2471, 0, 0]], "relaxed_in": "r²SCAN", "starting_structure": "a calculated one from the Alexandria database"}, "ground_state": {"method": "r²SCAN", "program": "dft", "energy_above_hull_meV_per_atom": 0, "magnetic_order": "antiferromagnetic"}, "notes_on_the_results": {"notes": ["In this calculation it is an insulator. The moment on O (0.13 μB) counts as induced, and not as a spin.", "All of one atom's couplings add up to: Ru +11.0 meV. In such a sum each counts as positive where it favours this order. The model fades them out between 7 and 14 Å, and each sum is of the faded ones, though the chief couplings are given whole. Pairs that the crystal's symmetry relates have different couplings in this order, which no Heisenberg model on a rigid lattice would give. The couplings are therefore averaged, and then add up to: Ru +56.4 meV. In the model, parallel spins lie 86 meV per spin above this order, with the structure held.", "This order isn't quite stable in the model, but cooling it in UppASD finds nothing that is lower by a thousandth of its energy. That is for the averaged couplings. With those that were calculated, a small turn lowers this order's energy markedly, so a canted state or another order may lie lower.", "In a classical Monte Carlo (UppASD) it orders at 118 K, against 218 K in mean field. Couplings that oppose this order cancel 43% of those that favour it. The Monte Carlo's figure is sensitive to errors in that share.", "Magnons, by UppASD's linear spin-wave theory without anisotropy: their band is 67 meV wide, and long waves travel at 39 km/s in the fastest direction. The long waves' speed in the slowest direction couldn't be settled.", "Since the couplings that were calculated leave this order far from stable, neither its ordering temperatures nor its magnons count as values.", "The remaining notes are on the crystal's structure and ground state.", "Without a U, the gap in r²SCAN of a compound with moments on an open d shell can be several times too narrow.", "The ground state leaves out spin–orbit coupling, which is strong on Ru, and can change or remove the moments, and with them the order and any gap."]}, "run_times": {"this_property": ["r²SCAN single point (20 atoms, 64 k-points, spin-polarised, light settings): 11 s on 4 vCPUs (AMD EPYC).", "r²SCAN single point with exchange couplings (20 atoms, 108 k-points, spin-polarised): 99 s on 16 vCPUs (AMD EPYC).", "UppASD, classical Heisenberg Monte Carlo temperature scan with the model's ground state and spin waves (2 spins and 86 couplings per cell, supercells of some thousands of spins): 24 s on 16 vCPUs (AMD EPYC).", "Together these used 34 vCPU-minutes."]}}